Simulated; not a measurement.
{"formula": "SrCoO3", "space_group": "Pm-3m", "property": "magnetic ground state among collinear orders", "method": {"name": "r²SCAN", "program": "dft", "known_error": "On oxides and halides that come out as metals without a U in our tests, it told rightly whether a magnet has a net moment or is an antiferromagnet in 25 of 44, and gave moments to 32 of 38 that have no magnetic order. Its competing phases and elements may have used any of our builds. Put on one zero, their energies agreed within 0.13 meV per atom in nine of ten, but about one magnetic run in fifty ended in another state."}, "notes": ["The moments are spins alone, and a site's is that within a sphere whose radius is about 0.4 of its atom's shortest bond.", "Moments that are too large can reverse the polarisation's sign, as they do in iron.", "A real form can lie above another if it is made at high pressure or temperature. DFT can also misrank two forms, as r²SCAN puts rutile above anatase, and hcp Co above bcc.", "In our tests r²SCAN made most magnetic metals' net moments too large, a few by over half. A weak moment can be several times too large, and even a large one may not be real.", "Without a U, r²SCAN can turn an insulating oxide or halide with moments into a metal."], "caution": "Some of these results are doubtful; see the notes after them.", "values": {"magnetic_order": "ferromagnetic", "kind_of_order_is_decided_in_this_method": true, "net_moment_μB_per_formula_unit": 3.02, "magnetisation_T": 0.64, "site_moments_μB": {"Co": 2.28, "O": 0.19}, "spin_polarisation_at_fermi_level_percent": -62, "list_of_orders": [{"order": "parallel spins", "energy_meV_per_magnetic_atom": 0}, {"order": "spins opposed in 1/6 of the Co–Co pairs at 3.79 Å", "energy_meV_per_magnetic_atom": 39}, {"order": "spins opposed in 1/3 of the Co–Co pairs at 3.79 Å", "energy_meV_per_magnetic_atom": 180}, {"order": "spins opposed in 2/3 of the Co–Co pairs at 3.79 Å", "energy_meV_per_magnetic_atom": 221}, {"order": "spins opposed in all of the Co–Co pairs at 3.79 Å (2.8 μB on Co)", "energy_meV_per_magnetic_atom": 320}]}, "measured": ["The measured magnetic order is ferromagnetic, at 1.5 K, by neutron diffraction, on a powder (Zhu et al., arXiv:1510.07750, 2015).", "The measured net moment is 2.5 μB per formula unit, on a bulk sample (quoted by Callori et al., arXiv:1502.05192, 2015).", "A real order can be non-collinear, or repeat over a longer distance than any of the few arrangements that are calculated.", "A measured moment includes the orbital part, which a calculation without spin–orbit coupling leaves out.", "Measured: net moment 0.5 μB/atom (on a bulk sample).", "Measured: ordered moment 2.1 μB (cubic perovskite, polycrystal, for Co, electrochemical synthesis).", "Measured: saturation moment per atom 0.5 μB (cubic perovskite)."], "structure": {"cell": {"a": 3.803}, "sites": [["Sr", "1a", 0, 0, 0], ["Co", "1b", 0.5, 0.5, 0.5], ["O", "3c", 0, 0.5, 0.5]], "relaxed_in": "r²SCAN", "starting_structure": "a measured one from the Crystallography Open Database"}, "ground_state": {"method": "r²SCAN", "program": "dft", "energy_above_hull_meV_per_atom": 95}, "notes_on_the_results": {"notes": ["By their coarse meshes of k-points, the list's energies can be several meV off.", "The polarisation is averaged over about 0.1 eV, and is negative since it favours the minority spin.", "The crystal lies 95 meV per atom above another structure of this formula, one built by analogy with a form of BaSr₃Co₄O₁₂, in space group Pnma.", "The pairs that O bridges at over 140° are Co–O–Co at 3.80 Å (180°).", "This is the lowest state found from 14 collinear starts. The list's distances and energies, per Co, are from rougher runs with fewer k-points, on the structure relaxed from parallel spins. With the two compared states relaxed and with the full k-points, the best other state lies 35 meV per Co higher. The best other state turns over less often than the simplest orders do, as with two layers up and two down, or unevenly, as with one spin in four. Against parallel spins, the lowest of the simplest lies at +104 meV per Co with the full k-points. The list leaves out the state without moments, which lies at +616.", "The Co ions lie on a symmetry axis and, by a rough count from the net moment, may have their d level partly filled. Uniform strains that split it led to no clearly lower state, but no run started from a Jahn–Teller distortion that alternates from ion to ion. So r²SCAN could have missed a gap that needs such a distortion, or an order of the orbitals or charges."]}}